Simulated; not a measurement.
{"formula": "BaRhAuSb2", "space_group": "P4/nmm", "property": "electric field gradients and quadrupole couplings", "method": {"name": "r²SCAN+rVV10", "program": "dft", "known_error": "These runs use's own PAW data, which differ from the ground state's."}, "notes": ["The gradients are for atoms at rest. Vzz is the tensor's principal value of largest size. A coupling is the size of eQVzz/h, for the isotope's tabulated quadrupole moment Q (Stone, IAEA, INDC(NDS)-0833, 2021). A site's number counts its element's sites in the structure's order.", "Spin–orbit coupling is left out, which can move the gradients at and beside Au and Sb. In our tests it moved some heavy elements' by next to nothing, and Bi's in Bi₂Se₃ by over half."], "caution": "Some of these results are doubtful; see the notes after them.", "structure": {"origin_choice": 2, "cell": {"a": 4.777, "c": 10.644}, "sites": [["Ba", "2c", 0.25, 0.25, 0.2466], ["Rh", "2c", 0.25, 0.25, 0.6085], ["Au", "2a", 0.75, 0.25, 0], ["Sb", "2b", 0.75, 0.25, 0.5], ["Sb", "2c", 0.25, 0.25, 0.8544]], "relaxed_in": "r²SCAN+rVV10", "starting_structure": "a calculated one from the Open Quantum Materials Database"}, "values": {"sites": {"Ba": {"Vzz_1e21_V_per_m2": 1.07, "asymmetry": 0.0, "isotope": "137Ba", "quadrupole_coupling_size_MHz": 6.11, "highest_NQR_line_MHz": 3.06}, "Rh": {"Vzz_1e21_V_per_m2": -4.68, "asymmetry": 0.0}, "Au": {"Vzz_1e21_V_per_m2": -9.04, "asymmetry": 0.0, "Vzz_axis": "along c", "isotope": "197Au", "quadrupole_coupling_size_MHz": 120, "highest_NQR_line_MHz": 59.8}, "Sb1": {"Vzz_1e21_V_per_m2": -15.8, "asymmetry": 0.0, "isotope": "121Sb", "quadrupole_coupling_size_MHz": 207, "highest_NQR_line_MHz": 62.2}, "Sb2": {"Vzz_1e21_V_per_m2": -0.57, "asymmetry": 0.19, "isotope": "121Sb", "quadrupole_coupling_size_MHz": 7.55, "highest_NQR_line_MHz": 2.25}}}, "ground_state": {"method": "r²SCAN+rVV10", "program": "dft", "energy_above_hull_meV_per_atom": 71, "magnetic_order": "none"}, "notes_on_the_results": {"notes": ["By Löwdin's projections in the DFT code, Au's d orbitals hold 9.69 electrons, and dxy + dx²−y² − (dxz + dyz)/2 − dz² is +0.02, with z along the axis of Vzz. These counts move charge from anions to cations, so they compare only between sites with like neighbours, and to about 0.03 electron. A positive imbalance makes Vzz more positive, but uneven p orbitals, which aren't counted, often outweigh it.", "The gradient at Au is less sure than the known error says. Those of linear gold(I) were 11 to 38% too small, and those of square-planar gold(III) up to 1.9 mm/s off, most of all where the measured one is near zero.", "At Ba, Rh, Sb1 and Sb2, a coarser mesh of k-points may change the gradient by up to a quarter, or by 0.04 × 10²¹ V/m² where it is small.", "The remaining notes are on the crystal's structure and ground state.", "The crystal's relaxation began in space group P2_1/m with 10 atoms in the primitive cell, and ended within 0.03 Å of the higher symmetry of space group P4/nmm."]}, "run_times": {"this_property": ["r²SCAN+rVV10 single point with electric field gradients (10 atoms, 1,584 k-points): 90 s on 16 vCPUs (Intel Xeon).", "r²SCAN+rVV10 single point with electric field gradients on a coarser k-mesh as a check (10 atoms, 770 k-points): 2.2 min on 4 vCPUs (Intel Xeon).", "r²SCAN+rVV10 single point (10 atoms, 384 k-points): 27 s on 16 vCPUs (Intel Xeon).", "Together these used 40 vCPU-minutes."]}}